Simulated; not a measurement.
{"formula": "SrAl2S4", "space_group": "Cccm", "property": "lattice thermal conductivity", "of": {"temperature_K": 600}, "method": {"name": "the phonons' Boltzmann equation with three-phonon, four-phonon and isotope scattering, and wave-like tunnelling between branches, on forces from r²SCAN", "program": "The DFT code, phono3py 4.13 and FourPhonon 1.3, with our own scripts for the force constants", "known_error": "In our test of r²SCAN near 300 K on 44 crystals that are bonded in three dimensions, it lay typically 13% above single crystals' measured values and 50% above polycrystals', and one in ten was off by a factor of 2."}, "notes": ["The crystal is taken as perfectly ordered, and any mixing of its elements on one kind of site, as in a solid solution, would usually lower the conductivity, and greatly if their masses differ widely.", "The conductivity is a mean over directions, for the perfect lattice as it is at 0 K, whether or not that survives to this temperature.", "The force constants were fitted to the forces in 100 randomly displaced supercells, with Born charges found by perturbation theory with r²SCAN.", "The strongest bonds set the cubic forces' share, which says little of a loosely held atom.", "The carriers' medians are weighted by the heat that each mode carries, and that of the free path needn't be the product of the other two. These medians follow whichever modes still carry the heat, so more scattering can raise them.", "The carriers' speed along a direction is only its part that way, and the figures that name no direction are of the mean.", "Branches are counted from the lowest at each wavevector.", "The phonons' mesh has 550 wavevectors, and a listed mode's share of the heat is that of all its equivalent wavevectors together. The modes nearest Γ also stand for the longer waves that the mesh misses, so their shares, and those of the lowest frequencies, depend on the mesh. The four-phonon rates are sampled at random, so the lifetime and share of a mode that is scattered mostly that way can be far off.", "Tunnelling between branches is in the conductivity, and is left out of the shares of the heat and of the medians.", "The grains' walls are taken to scatter every phonon. The values by axis within one grain have the bulk crystal's tunnelling.", "An element's sites are numbered in the order in which the structure lists them.", "Wavevectors q are in the reciprocal axes of the conventional cell.", "The remaining notes are on the crystal's structure and ground state.", "A real form can lie above another if it is made at high pressure or temperature. DFT can also misrank two forms, as r²SCAN puts rutile above anatase, and hcp Co above bcc.", "The gap in r²SCAN is typically 20 to 30% too narrow, by our tests."], "caution": "The crystal's structure or ground state is in some doubt; see the notes after the results.", "structure": {"cell": {"a": 5.936, "b": 10.555, "c": 10.584}, "sites": [["Sr", "4a", 0, 0, 0.25], ["Al", "8l", 0.001, 0.2606, 0], ["S", "8k", 0.25, 0.25, 0.1614], ["S", "8l", 0.2337, 0.911, 0]], "relaxed_in": "r²SCAN", "starting_structure": "a calculated one from the Materials Project"}, "values": {"conductivity_W_per_m_K": 2.2, "conductivity_by_axis_W_per_m_K": {"a": 4.1, "b": 1.2, "c": 1.2}, "isotopically_pure_conductivity_W_per_m_K": 2.2, "conductivity_in_100_nm_grains_W_per_m_K": 1.8, "conductivity_by_axis_within_one_100_nm_grain_W_per_m_K": {"a": 3.5, "b": 1.0, "c": 0.94}, "frequency_below_which_heat_is_carried_in_100_nm_grains_cm-1": {"50%": 109, "90%": 282}, "percent_of_heat_by_the_lowest_three_branches_in_100_nm_grains": 35, "lattice_thermal_diffusivity_mm2_per_s": 1.3, "isochoric_heat_capacity_MJ_per_m3_K": 1.68, "heat_carriers": {"median_free_path_nm": 6.3, "median_speed_km_per_s": 2.9, "median_lifetime_ps": 2.2, "percent_of_heat_capacity_that_carries_half_the_heat": 2.8}, "heat_carriers_along_the_best_direction": {"median_speed_km_per_s": 3.0, "median_lifetime_ps": 1.8, "percent_of_heat_capacity_that_carries_half_the_heat": 2.8}, "heat_carriers_along_the_worst_direction": {"median_speed_km_per_s": 2.1, "median_lifetime_ps": 4.5, "percent_of_heat_capacity_that_carries_half_the_heat": 0.33}, "frequency_below_which_heat_is_carried_cm-1": {"50%": 86, "90%": 272}, "percent_of_heat_by_frequency_cm-1": {"0 to 50": 35, "50 to 100": 19, "100 to 150": 12, "150 to 200": 12, "200 to 250": 7, "250 to 300": 8, "300 to 350": 2, "350 to 400": 0, "400 to 450": 3, "over 450": 3}, "percent_of_heat_by_branch": {"1": 13, "2": 15, "3": 15, "4": 3, "5": 4, "6": 1, "7 to 42": 48}, "modes_that_carry_the_most_heat": [{"branch": 3, "at": "q = (1/11, 0, 0)", "equivalent_wavevectors": 2, "frequency_cm-1": 34, "speed_km_per_s": 6.3, "lifetime_ps": 34, "percent_of_heat": 4.7}, {"branch": 1, "at": "q = (1/11, 0, 0)", "equivalent_wavevectors": 2, "frequency_cm-1": 15, "speed_km_per_s": 2.9, "lifetime_ps": 79, "percent_of_heat": 2.2}, {"branch": 3, "at": "q = (1/11, 0, 1/5)", "equivalent_wavevectors": 4, "frequency_cm-1": 42, "speed_km_per_s": 5.1, "lifetime_ps": 12, "percent_of_heat": 2.2}, {"branch": 2, "at": "q = (0, 0, 1/5)", "equivalent_wavevectors": 2, "frequency_cm-1": 19, "speed_km_per_s": 2.9, "lifetime_ps": 47, "percent_of_heat": 1.8}, {"branch": 2, "at": "q = (1/11, 1/5, 0)", "equivalent_wavevectors": 4, "frequency_cm-1": 27, "speed_km_per_s": 3.2, "lifetime_ps": 18, "percent_of_heat": 1.4}, {"branch": 3, "at": "q = (1/11, 1/5, 0)", "equivalent_wavevectors": 4, "frequency_cm-1": 44, "speed_km_per_s": 5.3, "lifetime_ps": 6.6, "percent_of_heat": 1.4}, {"branch": 2, "at": "q = (1/11, 0, 1/5)", "equivalent_wavevectors": 4, "frequency_cm-1": 28, "speed_km_per_s": 3.2, "lifetime_ps": 17, "percent_of_heat": 1.4}, {"branch": 3, "at": "q = (0, 0, 1/5)", "equivalent_wavevectors": 2, "frequency_cm-1": 30, "speed_km_per_s": 4.7, "lifetime_ps": 13, "percent_of_heat": 1.4}], "heat_capacity_weighted_anharmonic_linewidth_percent_of_frequency": 3.4, "cubic_forces_at_classical_thermal_displacements_percent_of_harmonic": 23, "four_phonon_percent_of_heat_carrying_phonons_scattering": 15, "tunnelling_percent_of_conductivity": 10}, "ground_state": {"method": "r²SCAN", "program": "dft", "energy_above_hull_meV_per_atom": 9, "magnetic_order": "none"}, "notes_on_the_results": {"notes": ["The conductivity would be 18% higher without four-phonon scattering, and unchanged in the relaxation-time approximation.", "Our own correction for the longest sound waves, which phono3py's mesh samples poorly, gives 9% of the conductivity.", "Tunnelling isn't calculated again for the mean values without four-phonon scattering, with one isotope of each element and in grains, but is held at 0.23 W/(m K).", "By the fitted force constants, the lowest optical mode at Γ is 60 cm⁻¹, moving the atoms mostly along a, with 92% of its kinetic energy on Sr; and the lowest mode of the waves that double the cell, at q = (0, 0, 1/2), is 41 cm⁻¹, moving the atoms mostly along b, with 48% of its kinetic energy on S (24% on S1 and 24% on S2), 33% on Sr and 19% on Al.", "A separate calculation of its harmonic spectrum, by frozen waves, found no imaginary mode at its own wavevectors.", "The remaining notes are on the crystal's structure and ground state.", "The crystal lies 9 meV per atom above another structure of this formula, one from the Materials Project in space group Fddd."]}, "run_times": {"this_property": ["Drawing of randomly displaced supercells: 1 s on 4 vCPUs (Intel Xeon).", "r²SCAN single point, 40 runs: from 4 s (42 atoms, 2×2×2 k-mesh) to 25 s (70 atoms, 6 k-points) on 16 vCPUs, summing to 7.0 min.", "r²SCAN single point, 54 runs: from 11 s (42 atoms, 2×2×2 k-mesh) to 2.0 min (70 atoms, 6 k-points) on 4 vCPUs, summing to 36 min.", "r²SCAN single point, 10 runs (70 atoms, 2×2×2 k-mesh): 3 s each on one H100 GPU, summing to 28 s.", "r²SCAN DFPT permittivity and Born charges with their ground state (14 atoms, 32 k-points, further k-points of its own for the field's response): 25 s on 4 vCPUs (Intel Xeon 6975P-C).", "phono3py and FourPhonon, phonon Boltzmann transport with three-phonon scattering and randomly sampled four-phonon processes, after a fit of force constants to given forces (14 atoms, 550 three-phonon q-points): 5.6 min on 16 vCPUs (AMD EPYC).", "Together these used 5.8 vCPU-hours and 28 s of an H100."]}}